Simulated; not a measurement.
{"formula": "Sr3Al2Ge3", "space_group": "Cmcm", "property": "relaxed structure and formation energy", "method": {"name": "r²SCAN", "program": "dft", "known_error": "On alloys and other crystals with few anions or none in our tests, it missed measured formation enthalpies by 0.05 eV per atom and volumes by 1.5% on average. Its competing phases and elements may have used any of our builds. Put on one zero, their energies agreed within 0.13 meV per atom in nine of ten, but about one magnetic run in fifty ended in another state."}, "notes": ["A learned potential took the relaxation's first steps, and DFT finished it. No distortion of lower symmetry was looked for, except any that an order of spins or orbitals brings, so the crystal may be unstable against one.", "The hull is built from a list of measured and predicted phases of these elements, in the same method. Most of those were relaxed by a learned potential and then loosely by DFT, which in a few left the potential's cell as it was.", "The states at the Fermi level are averaged over about 0.1 eV.", "A label such as Sr1 counts that element's sites, in the structure's order.", "The formation energy is relative to fcc Sr (ferromagnetic in r²SCAN, unlike the real metal; the moments lower that metal by about 8 meV per Sr atom), fcc Al and diamond Ge.", "Our list of phases has no other structure of this formula, so none was compared."], "structure": {"cell": {"a": 4.446, "b": 12.381, "c": 15}, "sites": [["Sr", "4c", 0, 0.1568, 0.25], ["Sr", "8f", 0, 0.4317, 0.108], ["Al", "8f", 0, 0.2626, 0.5924], ["Ge", "4c", 0, 0.8433, 0.25], ["Ge", "8f", 0, 0.1402, 0.0482]], "relaxed_in": "r²SCAN", "before_relaxation": {"source": "a calculated one from the Alexandria database", "space_group": "Cmcm", "cell": {"a": 4.489, "b": 12.293, "c": 15.1}, "sites": [["Sr", "4c", 0, 0.1539, 0.25], ["Sr", "8f", 0, 0.431, 0.1087], ["Al", "8f", 0, 0.2642, 0.5936], ["Ge", "4c", 0, 0.8447, 0.25], ["Ge", "8f", 0, 0.1383, 0.0468]]}}, "values": {"formation_energy_eV_per_atom": -0.569, "energy_above_hull_meV_per_atom": 30, "cohesive_energy_eV_per_atom": 3.59, "band_gap_eV": 0.0, "states_at_fermi_level_per_eV_per_atom": 0.09, "unenhanced_sommerfeld_coefficient_mJ_per_K2_per_mol_of_atoms": 0.21, "density_g_per_cm3": 4.3, "volume_Å3_per_atom": 25.8, "magnetic_order": "none", "dimensions_of_bonding": 3, "is_polar": false, "nearest_neighbours_Å": {"Al–Ge": 2.6, "Sr–Ge": 3.03}, "neighbours": {"Sr1": "5 Ge (2 at 3.03, 2 at 3.21 and 1 at 3.88 Å), 4 Al at 3.40 Å and 6 Sr (2 at 4.02 and 4 at 4.15 Å)", "Sr2": "7 Ge at 3.27 to 3.72 Å, 4 Al (2 at 3.28, 1 at 3.66 and 1 at 3.79 Å) and 5 Sr at 3.65 to 4.26 Å", "Al": "4 Ge (1 at 2.60, 2 at 2.61 and 1 at 2.70 Å), 6 Sr at 3.28 to 3.79 Å and 2 Al at 3.57 Å", "Ge1": "2 Al at 2.70 Å (122° apart) and 7 Sr (2 at 3.21, 4 at 3.27 and 1 at 3.88 Å)", "Ge2": "3 Al (1 at 2.60 and 2 at 2.61 Å) and 5 Sr (1 at 3.03, 2 at 3.35 and 2 at 3.52 Å) [1 more Sr at 3.72 Å]"}, "shortest_distances_of_other_pairs_Å": {"Ge–Ge": 3.76}, "lowest_mixture_of_other_formulas": [{"formula": "SrAlGe", "space_group": "P6_3/mmc", "share_of_atoms": 0.75, "formation_energy_eV_per_atom": -0.559, "structure_is_by_analogy": true}, {"formula": "SrGe", "space_group": "Cmcm", "share_of_atoms": 0.25, "formation_energy_eV_per_atom": -0.721, "structure_is_from": "the Materials Project"}], "energy_above_that_mixture_meV_per_atom": 30}, "notes_on_the_results": {"notes": ["No moments survive from a start with parallel spins.", "It has no gap, as the valence and conduction bands overlap, by at least 0.28 eV."]}, "run_times": {"relaxation_and_ground_state": ["The learned potential PET-MAD, first guess at the structure, which DFT may not use (16 atoms): 11 s on 4 vCPUs (AMD EPYC).", "r²SCAN single point, 2 runs (16 atoms): 16 s (96 k-points, light settings) and 26 s (24 k-points, spin-polarised) on 4 vCPUs (AMD EPYC).", "r²SCAN single point, 2 runs (16 atoms): 11 s (96 k-points, spin-polarised, light settings) and 14 s (240 k-points) on 16 vCPUs (AMD EPYC).", "r²SCAN relaxation (16 atoms, 96 k-points, 8 steps): 18 s on 16 vCPUs (AMD EPYC).", "r²SCAN single point with band energies, 3 runs (16 atoms, 180 k-points): from 9 s (bands at 20 k-points) to 22 s (bands at 130 k-points) on 16 vCPUs (AMD EPYC), summing to 45 s.", "Together these used 27 vCPU-minutes."]}}